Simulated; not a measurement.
{"property": "adsorption energy", "adsorbate": "NH3", "adsorbate_name": "ammonia", "adsorbate_formula": "H3N", "surface": "bare Ag(111)", "series": ["Adsorption of the hydrides of C, N, O and F on bare Ag(111), changing the element", "Adsorption of NHx on bare Ag(111), changing the number of H", "Adsorption of NH3 on the close-packed faces of bare metals, changing the metal"], "definition": "The energy of the slab with one adsorbate, less those of the relaxed clean slab and the free adsorbate, so that a negative one means binding. It has no zero-point, thermal or spin–orbit term.", "method": "Plane-wave PAW DFT, with a dipole correction and Gaussian smearing of 0.2 eV, extrapolated to none. r²SCAN+rVV10 relaxed the slabs at a cutoff of 570 eV with a shifted 2×2 mesh, and their energies are single points with a shifted 4×4 mesh. rev-vdW-DF2, vdW-DF2 and RPBE each relaxed the lowest structure and its references again, with no search of its own (so a looser form may be lower in it) and with the slab scaled to its own lattice, at 510 eV (570 for vdW-DF2). The free adsorbate is in a box, at Γ with 0.01 eV of smearing. The DFT code's cutoffs are the middle of a smooth edge, and its single points have its search for lower electronic states. The slab's runs have no spin.", "slab": "The slab was cut from the bulk crystal, with 4 atomic layers. The lowest 2 are held at the bulk's places. Its cell has 64 Ag, and one adsorbate on one side, which is 0.87 per nm².", "search": "The learned potential PET-MAD with D3 and another learned potential proposed poses from 208 starts and 48 further moves. DFT took a few steps in 10 trials, and went on to relax 3. The search was for the whole molecule, and didn't look for its reactions, whose products may lie much lower. Starts were put in contact, so a barrier may lie between the gas and a structure here.", "known_errors": "Against 16 measured energies of NH₃ and small organic molecules on Cu, Ag, Au and Pt, r²SCAN+rVV10 failed our check. It missed them by 0.22 eV on average (31% of their mean), always binding too strongly, and changes between like cases by 0.22 eV (42%). The other methods' errors in the energies were 11% in rev-vdW-DF2, 34% in vdW-DF2 and 55% in RPBE (4 cases). Against the RPA on its own structures, on Cu, Ru, Mo and TiN, r²SCAN+rVV10 bound molecules more strongly by 0.42 eV on average (44%, in 38 cases), and atoms and radicals by 0.45 eV (12%, in 17). rev-vdW-DF2 did so by 21% and 13%. In 70 random cases, two searches that were at least as thorough as this one differed by over 0.05 eV in five (by up to 1.2 eV, or about 50%), and in a sixth only one of them found a minimum with the molecule whole. So a lower structure is missed in a few per cent or more. In 25 cases, 1.3 to 2 times the area moved the energy by 0.02 eV on average (1%), and 0.19 at most. On ten metallic faces two more held layers moved CO's and O's energies by 0.06 eV on average (2%), and by 0.13 at most.", "adsorption_energy_eV": {"r²SCAN+rVV10": -0.59, "rev-vdW-DF2": -0.5, "vdW-DF2": -0.39, "RPBE": -0.15}, "agreement": "The 4 functionals agree on the sign. They span 0.44 eV, or 75% of r²SCAN+rVV10's value.", "in_r²SCAN+rVV10": {"geometry": {"about": "A bond here is a distance within 0.4 Å of the sum of two covalent radii, or 0.3 Å with H.", "binding": "Its N is bonded to 1 Ag of the surface.", "bonds_to_the_surface": {"adsorbate N (which had bonds to 3 H) to surface Ag": {"ang": [2.38], "bond_index_ICOBI": [0.15]}}, "height_of_its_lowest_N_over_the_outermost_Ag_ang": 2.45, "its_most_changed_bonds_free_and_adsorbed_ang": {"N–H": [[1.013, 1.014], [1.013, 1.014], [1.013, 1.014]]}, "angles_free_and_adsorbed_deg": {"at its bonded N": [[106.4, 106.5, 106.5], [108.1, 108.1, 108.2]]}, "largest_move_in_the_slab_but_for_H_ang": {"Ag": 0.06}, "shortest_distance_to_its_periodic_images_ang": 9.89}, "parts_of_the_energy_eV": {"straining_the_slab": 0.02, "straining_the_adsorbate": 0.0, "joining_the_two_in_those_shapes": -0.61}, "rVV10's_term_within_the_whole_eV": -0.16, "bader_charges_e": {"net_on_the_adsorbate's_atoms": 0.09, "at_its_closest_bonds_before_and_after": {"adsorbate N (which had bonds to 3 H)": [-1.05, -1.08], "surface Ag": [-0.03, 0.12]}}, "dipole_of_the_free_adsorbate_debye": 1.5, "work_function_clean_and_covered_eV": [4.51, 3.8], "d_band_centre_of_the_clean_site_from_the_fermi_level_eV": {"Ag": -4.39}, "vibrations": {"about": "Harmonic and unscaled. The slab is fixed. Modes against the surface are rough, and those under 100 cm⁻¹ aren't listed.", "free_per_cm": [3594, 3594, 3467, 1668, 1667, 1039], "adsorbed_per_cm": [3580, 3578, 3443, 1643, 1642, 1095, 405, 403, 221], "change_of_zero_point_energy_on_adsorption_eV": 0.07}, "other_relaxed_structures": [{"binding": "No atom of it is within bonding distance of the surface, and it has no ordinary hydrogen bond.", "energy_from_the_same_zero_eV": -0.27}], "structure": {"about": "In Å, from the slab's nearest atom, with z along the outward normal.", "cell_ang": [[11.53, 0.0, 0.0], [-5.765, 9.985, 0.0], [0.0, 0.0, 24.0]], "adsorbate": ["N -0.01 0.01 2.38", "H -0.85 0.44 2.74", "H 0.03 -0.94 2.75", "H 0.79 0.52 2.74"], "nearest_atoms_of_the_slab": ["Ag 0.00 0.00 0.00", "Ag -2.91 0.00 -0.09", "Ag 1.45 2.52 -0.08", "Ag 1.45 -2.52 -0.09", "Ag -1.45 2.52 -0.09", "Ag -1.45 -2.51 -0.08", "Ag 2.90 0.00 -0.09", "Ag -4.33 2.50 -0.07", "Ag 4.32 2.50 -0.06", "Ag 0.00 -4.99 -0.06"]}}, "as_the_other_functionals_relaxed_it": {"rev-vdW-DF2": {"lattice_longer_by_percent": 0.8, "bond_from_its_N_to_Ag_ang": 2.4}, "vdW-DF2": {"lattice_longer_by_percent": 6.2, "bond_from_its_N_to_Ag_ang": 2.53}, "RPBE": {"lattice_longer_by_percent": 3.3, "bond_from_its_N_to_Ag_ang": 2.55}}, "orbital_levels_from_the_vacuum_eV": {"about": "An empty level within 1.2 eV of the vacuum is left out.", "r²SCAN+rVV10": {"free_adsorbate": {"highest_filled": -6.49}}}, "runs_below": "They are those on the slab with its adsorbate, and any that ran out of memory. The references' had like inputs, and are left out with their warnings. The first steps were stopped after six on purpose, which the DFT code can call a failure.", "run_times": ["relaxations with a learned potential, and not DFT (68 atoms): 6 s on one shared H100.", "search for poses with the learned potential PET-MAD-S 1.6.0 and D3 (68 atoms): 530 s on 16 vCPUs (Intel Xeon).", "r²SCAN+rVV10 first steps from several poses in the DFT code, 3 runs (68 atoms): 476 to 1,015 s each on 8 vCPUs (AMD EPYC).", "r²SCAN+rVV10 relaxation (68 atoms): 84 s on 8 vCPUs (AMD EPYC).", "r²SCAN+rVV10 forces at displaced structures, for vibrations, in the DFT code (68 atoms): 2,039 s on 8 vCPUs (AMD EPYC).", "r²SCAN+rVV10 single point, 3 runs (68 atoms): 239 to 630 s each on 16 vCPUs (AMD EPYC, Intel Xeon).", "rev-vdW-DF2 relaxation (68 atoms): 98 s on 8 vCPUs (AMD EPYC).", "rev-vdW-DF2 single point (68 atoms): 57 s on 16 vCPUs (AMD EPYC).", "vdW-DF2 relaxation (68 atoms): 350 s on 8 vCPUs (AMD EPYC).", "vdW-DF2 single point (68 atoms): 79 s on 16 vCPUs (AMD EPYC).", "RPBE relaxation (68 atoms): 180 s on 8 vCPUs (AMD EPYC).", "RPBE single point (68 atoms): 101 s on 16 vCPUs (AMD EPYC)."]}